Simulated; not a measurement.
{"material": "amorphous Ge₃₀Sb₁₀Se₆₀", "nominal_atomic_percent": {"Ge": 30.0, "Sb": 10.0, "Se": 60.0}, "how_its_cells_were_made": "A learned potential (a NEP) cooled 6 melts of about 100 atoms (starting temperature 1200 K) at 0.7 K/ps, under 0.3 GPa, and another, PET-MAD, annealed them. VASP, in r²SCAN+rVV10 without spin, then relaxed each glass's atoms and volume at 0 K. The melts were cooled under a load, which was chosen to bring six trial glasses near their measured densities. So fast a quench leaves more disorder than a real glass has, and the composition may really crystallise or unmix.", "cell": "Number 2 of 6. One cell's values scatter about the glass's.", "atoms_in_the_cell": {"Ge": 30, "Sb": 10, "Se": 60}, "structure": {"method": "A learned potential's quench, last relaxed in r²SCAN+rVV10 by our DFT code.", "cubic_cell_side_angstrom": 14.405, "positions_angstrom": {"Ge": [[12.08, 13.84, 10.09], [14.14, 11.54, 1.34], [11.43, 2.19, 2.91], [5.28, 3.08, 5.99], [8.88, 10.96, 12.54], [5.84, 11.8, 0.29], [10.96, 5.56, 3.57], [10.02, 3.75, 10.06], [5.58, 8.9, 9.14], [4.69, 8.52, 12.38], [2.96, 10.19, 6.96], [12.08, 9.4, 12.77], [11.63, 8.43, 9.38], [0.66, 7.45, 8.08], [1.5, 8.28, 0.23], [8.35, 7.8, 2.55], [5.42, 12.43, 8.52], [0.86, 4.87, 0.84], [4.69, 1.11, 3.16], [2.37, 11.26, 13.65], [4.52, 1.81, 8.78], [10.92, 9.45, 3.7], [3.82, 6.05, 7.39], [12.51, 0.53, 1.32], [5.77, 12.25, 2.71], [11.62, 13.03, 3.89], [7.6, 0.36, 1.12], [5.78, 8.44, 2.37], [8.64, 10.96, 8.9], [10.5, 6.73, 10.83]], "Sb": [[0.57, 0.42, 13.37], [2.93, 5.23, 12.55], [7.85, 3.92, 2.36], [1.92, 4.1, 8.21], [8.99, 0.95, 8.35], [13.89, 3.05, 3.8], [13.24, 3.47, 7.81], [3.9, 4.51, 2.51], [13.82, 10.62, 5.73], [0.7, 0.37, 8.51]], "Se": [[4.67, 7.08, 10.27], [3.5, 12.51, 7.15], [2.72, 2.43, 3.53], [8.36, 12.5, 10.63], [11.25, 11.58, 12.53], [13.42, 8.87, 10.9], [0.21, 12.18, 13.1], [12.48, 0.99, 13.36], [9.28, 2.02, 1.0], [10.24, 3.29, 7.73], [10.52, 11.31, 5.12], [0.97, 5.94, 9.86], [14.01, 12.56, 9.06], [1.88, 10.16, 4.88], [3.84, 13.36, 3.48], [9.79, 9.57, 1.64], [4.2, 12.63, 13.14], [5.45, 1.41, 0.94], [6.17, 3.46, 8.16], [13.55, 1.75, 10.09], [5.93, 10.31, 3.98], [7.94, 8.71, 9.15], [10.97, 10.59, 8.56], [11.92, 4.8, 11.01], [2.57, 3.36, 0.05], [0.52, 6.12, 13.23], [4.93, 8.85, 6.83], [12.73, 7.48, 7.48], [4.37, 6.71, 14.06], [7.78, 13.47, 3.1], [2.39, 10.66, 1.48], [13.26, 9.09, 3.66], [6.47, 9.51, 0.21], [0.51, 0.17, 1.55], [12.85, 4.88, 5.31], [13.7, 1.35, 6.44], [10.96, 13.82, 7.89], [11.45, 12.73, 1.52], [10.53, 0.6, 4.51], [13.18, 4.13, 1.42], [9.09, 5.89, 1.18], [7.57, 13.15, 13.67], [2.14, 9.25, 12.36], [1.48, 9.61, 8.72], [4.94, 10.88, 10.26], [1.67, 6.58, 6.17], [10.24, 7.87, 12.91], [13.39, 9.1, 0.34], [1.86, 6.08, 2.65], [5.63, 0.01, 9.85], [8.48, 5.56, 10.38], [4.84, 5.25, 5.1], [6.58, 1.67, 4.61], [3.44, 1.66, 6.64], [9.7, 7.64, 4.72], [9.4, 1.63, 10.87], [9.14, 4.14, 4.54], [2.89, 2.63, 10.27], [13.95, 12.88, 4.4], [7.33, 11.97, 7.15]]}}, "density": {"method": "The volume that VASP's r²SCAN+rVV10 gave after the learned potential's quench.", "known_error": "It was about 4% under the measured density in 32 chalcogenide glasses and films.", "g_per_cm3": 4.52}, "thermal_conductivity": {"method": "Calculated by the harmonic theory of Allen and Feldman, in r²SCAN+rVV10 without spin, by our plane-wave PAW DFT code. That relaxed the cell's atoms again at its volume, to 0.003 eV/Å, and found its force constants by perturbation theory, at 300 eV and Γ. They were interpolated to 4×4×4 wavevectors. The long-ranged forces of the Born charges are left out in this cell, and the levels there are smeared by 0.05 eV. A mode's diffusivity sums its couplings to the others by the heat flux, and we gave that sum's delta function a Gaussian's standard deviation of 0.39 meV, which is four spacings of the lower half of the modes. The modes have Bose–Einstein statistics, and the structure is frozen at every temperature. Anharmonicity, the long free paths of sound waves, any electrons' heat and a film's interfaces are left out.", "known_error": "It usually reads low, and it failed its check on changes. For about 35 chalcogenide glasses and films at room temperature, it gave a median of about 0.75 of the measured value, and 0.6 to 1.15 for eight in ten. Most bulk selenides read about 0.7, as did Ge₂Sb₂Te₅, the best-measured film, while one laboratory's films and two Te-rich glasses mostly read high. It followed the changes among bulk Ge–Ga–Se glasses, but among like tellurides it did worse than assuming none. Other temperatures are unchecked, and many such glasses soften or crystallise below 600 K.", "at_300_k_w_per_m_k": 0.152, "along_x_y_and_z_at_300_k_w_per_m_k": [0.147, 0.181, 0.127], "by_temperature_w_per_m_k": {"100 K": 0.138, "150 K": 0.146, "200 K": 0.149, "250 K": 0.151, "300 K": 0.152, "400 K": 0.153, "500 K": 0.153, "600 K": 0.153}, "notes_on_the_results": {"cautions": ["Its response to a field was very uneven, or off by over 10% by the program's estimate, so it was run again without the field."]}}, "run_times": ["r²SCAN+rVV10 relaxation, perturbation theory with a field and Allen–Feldman sums in our DFT code (100 atoms): 1,121 s on 16 vCPUs (AMD EPYC).", "r²SCAN+rVV10 relaxation, perturbation theory and Allen–Feldman sums in our DFT code (100 atoms): 938 s on 16 vCPUs (AMD EPYC)."]}